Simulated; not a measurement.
{"formula": "LuNbN2", "space_group": "P6_3/mmc", "property": "relaxed structure and formation energy", "method": {"name": "r²SCAN", "program": "dft", "known_error": "On compounds other than oxides and halides in our tests, it missed measured formation enthalpies by 0.06 eV per atom and volumes by 1.6% on average. Its competing phases and elements may have used any of our builds. Put on one zero, their energies agreed within 0.13 meV per atom in nine of ten, but about one magnetic run in fifty ended in another state."}, "notes": ["A learned potential took the relaxation's first steps, and DFT finished it. No distortion of lower symmetry was looked for, except any that an order of spins or orbitals brings, so the crystal may be unstable against one.", "The hull is built from a list of measured and predicted phases of these elements, in the same method. Most of those were relaxed by a learned potential and then loosely by DFT, which in a few left the potential's cell as it was.", "In our tests the cohesive energies of 22 transition metals missed by 0.4 eV per atom on average, and a compound carries its elements' errors in proportion.", "The formation energy is relative to hcp Lu (ferromagnetic in r²SCAN, unlike the real metal; the moments lower that metal by about 25 meV per Lu atom), bcc Nb and N₂ molecules.", "Our list of phases has no other structure of this formula, so none was compared."], "caution": "Some of these results are doubtful; see the notes after them.", "structure": {"cell": {"a": 3.145, "c": 10.876}, "sites": [["Lu", "2a", 0, 0, 0], ["Nb", "2c", "1/3", "2/3", 0.25], ["N", "4f", "1/3", "2/3", 0.6282]], "relaxed_in": "r²SCAN", "before_relaxation": {"source": "a calculated one, made by putting other elements into a structure from the Materials Project or the Crystallography Open Database and relaxing it with the learned potential PET-OMat", "space_group": "P6_3/mmc", "cell": {"a": 3.162, "c": 10.891}, "sites": [["Lu", "2a", 0, 0, 0], ["Nb", "2c", "1/3", "2/3", 0.25], ["N", "4f", "1/3", "2/3", 0.6271]]}}, "values": {"formation_energy_eV_per_atom": -1.743, "energy_above_hull_meV_per_atom": 0, "cohesive_energy_eV_per_atom": 6.83, "band_gap_eV": 0.32, "gap_is_direct": false, "least_direct_gap_eV": 0.34, "density_g_per_cm3": 10.55, "volume_Å3_per_atom": 11.65, "magnetic_order": "none", "dimensions_of_bonding": 3, "is_polar": false, "nearest_neighbours_Å": {"Nb–N": 2.25, "Lu–N": 2.29}, "neighbours": {"Lu": "6 N at 2.29 Å, 6 Lu at 3.15 Å and 6 Nb at 3.27 Å [LuN₆ octahedron, angles 87 to 93°]", "Nb": "6 N at 2.25 Å, 6 Nb at 3.15 Å and 6 Lu at 3.27 Å [NbN₆ trigonal prism]", "N": "3 Nb at 2.25 Å and 3 Lu at 2.29 Å"}, "lowest_mixture_of_other_formulas": [{"formula": "LuN", "space_group": "Fm-3m", "share_of_atoms": 0.5, "formation_energy_eV_per_atom": -2.068, "structure_is_from": "the Materials Project"}, {"formula": "NbN", "space_group": "P-62m", "share_of_atoms": 0.5, "formation_energy_eV_per_atom": -1.338, "structure_is_by_analogy": true}], "energy_above_that_mixture_meV_per_atom": -39}, "notes_on_the_results": {"notes": ["With a gap as narrow as this crystal's, r²SCAN can put the wrong valley lowest, as it does in Ge.", "Through its 6 N, Lu shares edges with 6 Lu and 6 Nb, and corners with 6 Nb. Through its 6 N, Nb shares edges with 6 Lu and 6 Nb, and corners with 6 Lu.", "The relaxed crystal is itself among the listed phases, one from our own calculations.", "No moments survive from a start with parallel spins.", "The band gap is indirect, from Γ to M. The least direct gap lies at Γ.", "In r²SCAN, a gap as narrow as this crystal's is often half the real one, or less."]}, "run_times": {"relaxation_and_ground_state": ["r²SCAN single point, 4 runs (8 atoms): from 4 s (192 k-points, light settings) to 6 s (576 k-points) on 4 vCPUs, summing to 21 s.", "r²SCAN relaxation (8 atoms, 243 k-points, 6 steps): 7 s on 4 vCPUs (AMD EPYC).", "r²SCAN single point with band energies, 2 runs (8 atoms, 300 k-points): 5 s (bands at 19 k-points) and 10 s (bands at 123 k-points) on 4 vCPUs.", "Together these used 2.9 vCPU-minutes."]}}